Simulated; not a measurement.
{"formula": "AgIn6Ga3", "space_group": "P2_1/c", "property": "Bader charges", "method": {"name": "r²SCAN, with Bader's analysis of the density", "program": "our DFT code", "known_error": "In our tests on over 100 crystals, our DFT code's and VASP's mean charges of an element differed by 0.01 e in the median, and by about 0.3 e at most, in perchlorates, where our DFT code's match a calculation with all the electrons."}, "notes": ["Sites are numbered by element in the order of the structure's list, and are given only where an element's atoms differ by 0.05 e or more.", "A Bader charge is not an oxidation state: in a salt it's usually smaller, and in an alloy it also counts how the atoms share the space.", "Our own script averages the atoms' charges, and gives any maximum of the density on a bond between two like atoms of a non-metal or metalloid to those atoms.", "Electrons between the atoms, as in an electride, count as an atom's unless the density has a maximum there."], "caution": "The crystal's structure or ground state is in some doubt; see the notes after the results.", "values": {"mean_charges_e": {"Ag": -0.46, "In": 0.17, "Ga": -0.19}, "charges_of_unlike_sites_e": {"Ga1": -0.28, "Ga2": -0.15}, "mean_basin_volumes_Å3": {"Ag": 22.0, "In": 25.0, "Ga": 20.8}}, "structure": {"cell": {"a": 7.463, "b": 6.639, "c": 11.939, "beta": 127.63}, "sites": [["Ag", "2a", 0, 0, 0], ["In", "4e", 0.0737, 0.1237, 0.2518], ["In", "4e", 0.225, 0.117, 0.5849], ["In", "4e", 0.4328, 0.6154, 0.5809], ["Ga", "2d", 0.5, 0, 0.5], ["Ga", "4e", 0.2898, 0.7538, 0.7539]], "relaxed_in": "r²SCAN", "starting_structure": "a calculated one from the Alexandria database"}, "ground_state": {"method": "r²SCAN", "program": "our DFT code", "energy_above_hull_meV_per_atom": 59, "magnetic_order": "none"}, "notes_on_the_results": {"notes": ["The remaining notes are on the crystal's structure and ground state.", "The crystal's relaxation moved far from the starting structure."]}, "run_times": {"this_property": ["Our DFT code, r²SCAN single point with Bader charges (20 atoms, 200 k-points): 53 s on 16 vCPUs (Intel Xeon)."]}}